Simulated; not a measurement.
{"formula": "C5H12Cl2N4OZn", "space_group": "P-1", "property": "spin–orbit splittings at the band edges", "method": {"name": "r²SCAN with spin–orbit coupling", "program": "dft", "known_error": "In our tests on 11 semiconductors with no atom heavier than tellurium, r²SCAN's split-off energies were typically 5% under the measured ones (in Carrier and Wei, arXiv:cond-mat/0403409), while its gaps are usually too narrow, and its spin splittings have had only one test against measurement (Sakano et al., arXiv:1205.3005)."}, "notes": ["The bands, and so the gap, were made self-consistent with spin–orbit coupling, with no atom moved.", "The crystal has an inversion, which with time reversal keeps every level twofold, so no band's spins are split.", "Coordinates of k are in the reciprocal axes of the conventional cell.", "The remaining notes are on the crystal's structure and ground state.", "In a crystal of molecules, the gap in r²SCAN+rVV10 was typically 35 to 45% narrower than by G₀W₀ in our tests."], "structure": {"cell": {"a": 7.413, "b": 7.856, "c": 8.944, "alpha": 101.71, "beta": 93.62, "gamma": 89.65}, "sites": [["Zn", "2i", 0.189, 0.2515, 0.1211], ["C", "2i", 0.2487, 0.1033, 0.5827], ["C", "2i", 0.2431, 0.2955, 0.8283], ["C", "2i", 0.2263, 0.6939, 0.2963], ["C", "2i", 0.2659, 0.6464, 0.1315], ["C", "2i", 0.3036, 0.4192, 0.6059], ["O", "2i", 0.2762, 0.4599, 0.9064], ["N", "2i", 0.1834, 0.1795, 0.8978], ["N", "2i", 0.231, 0.4855, 0.0626], ["N", "2i", 0.2831, 0.2728, 0.6814], ["N", "2i", 0.3317, 0.7668, 0.0654], ["H", "2i", 0.1044, 0.082, 0.5515], ["H", "2i", 0.1574, 0.0597, 0.8322], ["H", "2i", 0.1428, 0.8103, 0.3144], ["H", "2i", 0.1555, 0.5886, 0.3311], ["H", "2i", 0.1721, 0.4618, 0.5653], ["H", "2i", 0.3177, 0.0996, 0.4782], ["H", "2i", 0.3005, 0.0004, 0.6385], ["H", "2i", 0.3706, 0.5283, 0.6831], ["H", "2i", 0.3519, 0.7233, 0.3675], ["H", "2i", 0.3608, 0.888, 0.1272], ["H", "2i", 0.3589, 0.7425, 0.9537], ["H", "2i", 0.384, 0.3754, 0.5075], ["Cl", "2i", 0.0314, 0.7768, 0.7327], ["Cl", "2i", 0.4527, 0.1668, 0.2286]], "relaxed_in": "r²SCAN+rVV10", "starting_structure": "a measured one from the Crystallography Open Database"}, "values": {"r²SCAN_gap_without_the_coupling_eV": 4.74, "r²SCAN_gap_with_the_coupling_eV": 4.74, "valence_top_at": "zone-boundary point k = (0, 0, 0.5)", "conduction_bottom_at": "near k = (−0.4, 0.35, 0.08)", "valence_spin_splitting_meV": 0, "valence_spin_splitting_coefficient_α_eV_Å": 0, "conduction_spin_splitting_meV": 0, "conduction_spin_splitting_coefficient_α_eV_Å": 0}, "ground_state": {"method": "r²SCAN+rVV10", "program": "dft", "energy_above_hull_meV_per_atom": 205, "magnetic_order": "none"}, "notes_on_the_results": {"notes": ["Without the coupling, neither edge is a threefold level that lies clear of the other bands, so no split-off energy is given.", "The remaining notes are on the crystal's structure and ground state.", "Its volume ends 9% smaller than in the measured structure from which it began. The calculation leaves out thermal and zero-point expansion."]}, "run_times": {"this_property": ["r²SCAN single point, 2 runs (50 atoms): 6 s (18 k-points) and 15 s (80 k-points) on 16 vCPUs (AMD EPYC).", "r²SCAN single point with band energies, 2 runs (50 atoms, 18 k-points): 12 s (bands at 45 k-points) and 20 s (bands at 107 k-points) on 16 vCPUs (AMD EPYC).", "r²SCAN+SOC single point with band energies (50 atoms, 18 k-points, with a search for the band edges over many further k-points): 28 s on 16 vCPUs (AMD EPYC).", "Together these used 22 vCPU-minutes."]}}